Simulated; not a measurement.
{"formula": "GdMg2MnH8", "space_group": "P-3m1", "property": "magnetic ordering temperature, exchange couplings and magnons", "method": {"name": "r²SCAN fit to collinear orders' energies, with a classical Monte Carlo", "program": "The DFT code and UppASD 6.0.2", "known_error": "Our tests had too few crystals with such spins to give its error."}, "notes": ["These values belong to the calculated collinear order, which may well not be the real one, and another order would have others.", "The couplings are from the energies of collinear orders, with the relaxed crystal held. 6 runs were made, in cells of up to 24 atoms. The k-meshes have 90 to 144 points.", "They are fitted to E = −Σ J e·e over pairs of unit vectors, so a positive J favours parallel spins. There are 3 couplings, out to 7.4 Å, which take in those of longer bonds. They have as many terms as there are energies, so nothing tests the fit.", "The Curie–Weiss temperature is much rougher than an ordering temperature, and can have the wrong sign where couplings compete.", "A coupling's neighbours are the number of such pairs that an atom of its first site has, on average.", "With the same couplings, quantum spins S would have mean-field and Curie–Weiss temperatures (S + 1)/S times as large as these classical ones.", "The model leaves out the spins' dipolar energy, which matters where they order at a few kelvin.", "The remaining notes are on the crystal's structure and ground state.", "r²SCAN can choose the wrong magnetic order, or give one to a crystal that really has none."], "caution": "The crystal's structure or ground state is in some doubt; see the notes after the results.", "values": {"curie_temperature_K": 4.9, "mean_field_temperature_K": 6.8, "curie_weiss_temperature_K": 6.8, "model_keeps_the_order": true, "magnon_bandwidth_meV": 0.84, "spin_wave_stiffness_meV_Å2": 2.0, "exchange_stiffness_pJ_per_m": 0.05, "mean_spins_with_what_they_induce_μB": {"Gd": 7.0}, "chief_couplings": [{"pair": "Gd–Gd", "distance_Å": 4.48, "neighbours": 6, "J_meV": 0.1}, {"pair": "Gd–Gd", "distance_Å": 5.92, "neighbours": 2, "J_meV": 0.48}, {"pair": "Gd–Gd", "distance_Å": 7.43, "neighbours": 12, "J_meV": 0.02}]}, "structure": {"cell": {"a": 4.484, "c": 5.92}, "sites": [["Gd", "1a", 0, 0, 0], ["Mg", "2d", "1/3", "2/3", 0.381], ["Mn", "1b", 0, 0, 0.5], ["H", "2d", "1/3", "2/3", 0.0474], ["H", "6i", 0.1648, 0.8352, 0.6653]], "relaxed_in": "r²SCAN", "starting_structure": "a calculated one from the Alexandria database"}, "ground_state": {"method": "r²SCAN", "program": "dft", "energy_above_hull_meV_per_atom": 8, "magnetic_order": "ferromagnetic", "kind_of_order_is_decided_in_this_method": false}, "notes_on_the_results": {"notes": ["All of one atom's couplings add up to: Gd +1.77 meV.", "In the model this order is stable against every small turn, so no spiral, canting or other order lies lower.", "The magnons are from linear spin-wave theory without anisotropy. Their stiffness is the geometric mean of three principal values that run from 1.2 to 5.8 meV Å².", "The remaining notes are on the crystal's structure and ground state.", "The magnetic order is undecided, since the lowest states are too close to rank with confidence.", "The gap depends on the order: in r²SCAN and on the same k-points, another state, with opposed spins and no net moment, has a gap that is 0.27 eV wider.", "At its size, the gap in r²SCAN is typically 20 to 40% too narrow, by our tests, and can be under half the real one."]}, "run_times": {"this_property": ["r²SCAN single point, 6 runs (24 atoms, spin-polarised): from 7 s (144 k-points) to 18 s (96 k-points) on 16 vCPUs (Intel Xeon), summing to 79 s.", "UppASD, classical Heisenberg Monte Carlo temperature scan with the model's ground state and spin waves (1 spin and 10 couplings per cell, supercells of some thousands of spins): 22 s on 16 vCPUs (AMD EPYC).", "Together these used 27 vCPU-minutes."]}}